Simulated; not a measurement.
{"formula": "C14H12Co3N2O12", "space_group": "P-1", "property": "lattice thermal conductivity", "of": {"temperature_K": 300}, "method": {"name": "the phonons' Boltzmann equation with three-phonon, four-phonon and isotope scattering but none by spins, and wave-like tunnelling between branches, on forces from r²SCAN+rVV10", "program": "The DFT code, phono3py 4.13 and FourPhonon 1.3, with our own scripts for the force constants", "known_error": "In our test of r²SCAN near 300 K on 7 crystals with such strongly damped phonons, it was typically a factor of 1.4 from the measured value, and mostly too low. None of those was a metal or a magnet, or held hydrogen."}, "notes": ["The conductivity is a mean over directions, for the perfect lattice as it is at 0 K, whether or not that survives to this temperature.", "The force constants were fitted to the forces in 142 randomly displaced supercells, with Born charges found by perturbation theory with PBEsol+U, on the crystal as relaxed in that, with a U of 3.32 eV on Co.", "The forces are those of the ferrimagnetic state that was calculated, at 0 K. Heat that the spins carry is left out, and so is their scattering of phonons. That scattering would lower the lattice's part, above all where the spins are disordered. In our test at 300 K, MnF₂, MnO and MnTe, and NiO and Fe₂O₃ with a U, came out at 0.7 to 1.4 times their measured conductivities, but Cr₂O₃ at 3.4 times.", "The strongest bonds set the cubic forces' share, which says little of a loosely held atom.", "The carriers' medians are weighted by the heat that each mode carries, and that of the free path needn't be the product of the other two. These medians follow whichever modes still carry the heat, so more scattering can raise them.", "The carriers' speed along a direction is only its part that way, and the figures that name no direction are of the mean.", "Branches are counted from the lowest at each wavevector.", "The phonons' mesh has 75 wavevectors, and a listed mode's share of the heat is that of all its equivalent wavevectors together. The modes nearest Γ also stand for the longer waves that the mesh misses, so their shares, and those of the lowest frequencies, depend on the mesh. The four-phonon rates are sampled at random, so the lifetime and share of a mode that is scattered mostly that way can be far off.", "Tunnelling between branches is in the conductivity, and is left out of the shares of the heat and of the medians.", "Hydrogen's zero-point motion is large, and its effect on the force constants is left out. In our test, r²SCAN gave LiH 1.5 times its measured conductivity, and NaH 3 times a pressed pellet's.", "An element's sites are numbered in the order in which the structure lists them.", "The heat capacity and the diffusivity too are the vibrations' alone.", "Wavevectors q are in the reciprocal axes of the conventional cell.", "The remaining notes are on the crystal's structure and ground state.", "Without a U, the gap in r²SCAN+rVV10 of a compound with moments on an open d shell can be several times too narrow.", "r²SCAN+rVV10 can choose the wrong magnetic order, or give one to a crystal that really has none."], "caution": "Some of these results are doubtful; see the notes after them.", "structure": {"cell": {"a": 6.525, "b": 6.689, "c": 9.831, "alpha": 76.8, "beta": 72.05, "gamma": 77.14}, "sites": [["N", "2i", 0.2012, 0.6897, 0.643], ["H", "2i", 0.045, 0.3135, 0.4457], ["H", "2i", 0.2456, 0.6763, 0.9573], ["H", "2i", 0.2584, 0.1523, 0.1644], ["H", "2i", 0.3324, 0.3125, 0.0313], ["H", "2i", 0.2983, 0.2017, 0.5399], ["H", "2i", 0.4695, 0.6985, 0.7104], ["Co", "1a", 0, 0, 0], ["Co", "2i", 0.0381, 0.5267, 0.8409], ["C", "2i", 0.1199, 0.7169, 0.5293], ["C", "2i", 0.1382, 0.781, 0.2665], ["C", "2i", 0.2389, 0.7694, 0.3862], ["C", "2i", 0.3903, 0.1839, 0.7904], ["C", "2i", 0.4064, 0.7221, 0.6171], ["C", "2i", 0.4543, 0.7982, 0.3593], ["C", "2i", 0.4648, 0.2219, 0.5221], ["O", "2i", 0.0179, 0.649, 0.2857], ["O", "2i", 0.0893, 0.6873, 0.9762], ["O", "2i", 0.1782, 0.9232, 0.1569], ["O", "2i", 0.2791, 0.2989, 0.138], ["O", "2i", 0.2952, 0.0299, 0.8393], ["O", "2i", 0.3587, 0.342, 0.8497]], "relaxed_in": "r²SCAN+rVV10", "starting_structure": "a measured one from the Crystallography Open Database"}, "values": {"conductivity_W_per_m_K": 2.9, "conductivity_by_axis_W_per_m_K": {"a": 2.7, "b": 2.5, "c": 3.1}, "principal_conductivities_W_per_m_K": [2.0, 2.6, 4.1], "isotopically_pure_conductivity_W_per_m_K": 2.9, "conductivity_in_100_nm_grains_W_per_m_K": 2.4, "conductivity_by_axis_within_one_100_nm_grain_W_per_m_K": {"a": 2.3, "b": 2.0, "c": 2.6}, "frequency_below_which_heat_is_carried_in_100_nm_grains_cm-1": {"50%": 57, "90%": 139}, "percent_of_heat_by_the_lowest_three_branches_in_100_nm_grains": 71, "lattice_thermal_diffusivity_mm2_per_s": 1.4, "isochoric_heat_capacity_MJ_per_m3_K": 2.13, "heat_carriers": {"median_free_path_nm": 22, "median_speed_km_per_s": 3.0, "median_lifetime_ps": 7.6, "percent_of_heat_capacity_that_carries_half_the_heat": 0.75}, "heat_carriers_along_the_best_direction": {"median_speed_km_per_s": 2.6, "median_lifetime_ps": 8.0, "percent_of_heat_capacity_that_carries_half_the_heat": 0.44}, "heat_carriers_along_the_worst_direction": {"median_speed_km_per_s": 1.7, "median_lifetime_ps": 6.7, "percent_of_heat_capacity_that_carries_half_the_heat": 0.62}, "frequency_below_which_heat_is_carried_cm-1": {"50%": 55, "90%": 116}, "percent_of_heat_by_frequency_cm-1": {"0 to 40": 22, "40 to 60": 39, "60 to 80": 14, "80 to 100": 12, "100 to 120": 4, "120 to 140": 2, "140 to 160": 2, "160 to 180": 1, "over 180": 4}, "percent_of_heat_by_branch": {"1": 25, "2": 32, "3": 20, "4": 6, "5": 4, "6": 2, "7 to 129": 11}, "modes_that_carry_the_most_heat": [{"branch": 3, "at": "q = (1/5, 0, 0)", "equivalent_wavevectors": 2, "frequency_cm-1": 55, "speed_km_per_s": 6.1, "lifetime_ps": 8.2, "percent_of_heat": 6.7}, {"branch": 3, "at": "q = (0, 1/5, 0)", "equivalent_wavevectors": 2, "frequency_cm-1": 52, "speed_km_per_s": 4.9, "lifetime_ps": 12, "percent_of_heat": 6.2}, {"branch": 2, "at": "q = (0, 1/5, 0)", "equivalent_wavevectors": 2, "frequency_cm-1": 31, "speed_km_per_s": 3.8, "lifetime_ps": 15, "percent_of_heat": 4.5}, {"branch": 1, "at": "q = (0, 1/5, 0)", "equivalent_wavevectors": 2, "frequency_cm-1": 26, "speed_km_per_s": 3.1, "lifetime_ps": 20, "percent_of_heat": 4.0}, {"branch": 2, "at": "q = (1/5, 0, 0)", "equivalent_wavevectors": 2, "frequency_cm-1": 39, "speed_km_per_s": 3.6, "lifetime_ps": 13, "percent_of_heat": 3.9}, {"branch": 2, "at": "q = (0, 0, 1/3)", "equivalent_wavevectors": 2, "frequency_cm-1": 43, "speed_km_per_s": 3.4, "lifetime_ps": 12, "percent_of_heat": 3.6}, {"branch": 2, "at": "q = (1/5, 0, 1/3)", "equivalent_wavevectors": 2, "frequency_cm-1": 46, "speed_km_per_s": 3.4, "lifetime_ps": 11, "percent_of_heat": 3.2}, {"branch": 1, "at": "q = (1/5, 0, 0)", "equivalent_wavevectors": 2, "frequency_cm-1": 27, "speed_km_per_s": 2.4, "lifetime_ps": 24, "percent_of_heat": 3.0}], "heat_capacity_weighted_anharmonic_linewidth_percent_of_frequency": 4.7, "that_linewidth_without_four_phonon_scattering_percent": 1.7, "cubic_forces_at_classical_thermal_displacements_percent_of_harmonic": 13, "four_phonon_percent_of_heat_carrying_phonons_scattering": 23, "tunnelling_percent_of_conductivity": 25}, "ground_state": {"method": "r²SCAN+rVV10", "program": "dft", "energy_above_hull_meV_per_atom": 161, "magnetic_order": "ferrimagnetic", "kind_of_order_is_decided_in_this_method": false}, "notes_on_the_results": {"notes": ["The direction of the lowest principal value lies 32° from b.", "The conductivity would be 28% higher without four-phonon scattering, and unchanged in the relaxation-time approximation.", "Our own correction for the longest sound waves, which phono3py's mesh samples poorly, gives 19% of the conductivity.", "The grains' walls are taken to scatter every phonon. The conductivity in grains includes 0.71 W/(m K) of tunnelling, which was calculated again with the walls' scattering added to the modes' widths. The values by axis within one grain include tunnelling.", "Tunnelling isn't calculated again for the mean values without four-phonon scattering and with one isotope of each element, but is held at 0.71 W/(m K).", "By the fitted force constants, the lowest optical mode at Γ is 76 cm⁻¹, with 55% of its kinetic energy on O (15% on O5 and 12% on O1), 23% on C and 18% on Co (18% on Co2); and the lowest mode of the waves that double the cell, at q = (0, 0, 1/2), is 33 cm⁻¹, moving the atoms mostly along b, with 42% of its kinetic energy on O, 41% on Co (26% on Co2 and 15% on Co1) and 13% on C. Under 40 cm⁻¹ the fit can be off by tens of cm⁻¹, and can hide a weak instability. A mode can be low because its atoms are heavy, so these shares needn't show which atom is held most loosely.", "At 300 K its phonons are strongly damped. Heat then also shifts their frequencies, which is left out, and can change the value by a third or more.", "The widths and the four-phonon share may be too high, and the conductivity too low, since the crystal has stiff bonds, with phonons up to 3730 cm⁻¹, and where such bonds swing, as in a molecular ion, this method can overstate four-phonon scattering.", "A separate calculation of its harmonic spectrum, by frozen waves, found no imaginary mode at its own wavevectors.", "The remaining notes are on the crystal's structure and ground state.", "The magnetic order is undecided, since the lowest states are too close to rank with confidence."]}, "run_times": {"this_property": ["Drawing of randomly displaced supercells: 11 s on 4 vCPUs (AMD EPYC).", "r²SCAN+rVV10 single point, 146 runs (spin-polarised): from 27 s (129 atoms, 4 k-points) to 8.8 min (215 atoms, 6 k-points) on 16 vCPUs, summing to 5.0 h.", "PBEsol+U single point, 3 runs (43 atoms, spin-polarised): from 9 s (32 k-points) to 73 s (120 k-points) on 16 vCPUs, summing to 1.7 min.", "PBEsol+U search for the lowest filling of the orbitals (43 atoms, 12 k-points, spin-polarised, light settings): 2.6 min on 4 vCPUs (Intel Xeon).", "PBEsol+U relaxation (43 atoms, 32 k-points, spin-polarised, 8 steps): 32 s on 16 vCPUs (AMD EPYC).", "PBEsol+U single point with band energies, 3 runs (43 atoms, 120 k-points, spin-polarised): from 32 s (bands at 15 k-points) to 2.4 min (bands at 107 k-points) on 16 vCPUs, summing to 3.5 min.", "PBEsol+U DFPT permittivity and Born charges with their ground state (43 atoms, 48 k-points, 4×4×4 k-mesh for the field's response in a reduced basis, spin-polarised): 7.0 min on 16 vCPUs (AMD EPYC).", "phono3py and FourPhonon, phonon Boltzmann transport with three-phonon scattering and randomly sampled four-phonon processes, after a fit of force constants to given forces (43 atoms, 75 three-phonon q-points): 64 min on 16 vCPUs (Intel Xeon).", "Together these used 100 vCPU-hours."]}}